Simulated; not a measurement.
{"formula": "Y4SiN3", "space_group": "P6_3/mmc", "property": "orbital make-up of the electronic states", "method": {"name": "r²SCAN, with Löwdin's projections of the states", "program": "our DFT code", "known_error": "In our tests on 61 crystals, our DFT code and VASP agreed within 0.05 eV on a centre and 1 point on a share nine times in ten, but another choice of orbitals often changes a share by 10 to 60% of itself, and typically moves a centre by 0.1 eV, or by 0.3 for an early metal's d and 0.7 for a metal's p."}, "notes": ["Our DFT code projects the states on free atoms' orbitals, made orthogonal by Löwdin's method, and our own script averages over energy, so counts and shares are approximate.", "A shell's centre is the mean energy of the middle 80% of its filled states, over all its element's atoms, and its marks are the means around their 10% and 90% points. Its count includes its share of the bonds, so a formally empty shell has one too.", "What a shell has below the lowest energy that is counted, as in the 2s bands of N, O and F, is left out, so its count can be short.", "Energies are from the Fermi level, and states are counted down to −12 eV. A shell may have gaps between its marks, so its centre is a mean and needn't be a level. Weight in a distant band can pull a mark far out, and the centre too.", "Densities of states are of both spins, and are converged to about 5%, except beside narrow peaks and in dips. Those at the Fermi level are averaged over about 0.1 eV, so beside a steep edge they take in its tail.", "The rest of the states lies in shells that aren't named, such as most elements' outer s, or in no orbital, as between the atoms. Most metals' empty p shells aren't projected on, so their neighbours' counts and shares take in part of that weight.", "The d shell of Y is wide enough to take in part of the neighbours' states, so its weight in the filled states and at the Fermi level can be too high."], "values": {"filled_shells": {"Y 4d": {"electrons_per_atom": 1.6, "centre_eV": -3.09, "lower_mark_eV": -5.1, "upper_mark_eV": -0.8}, "Si 3p": {"electrons_per_atom": 2.9, "centre_eV": -1.99, "lower_mark_eV": -4.2, "upper_mark_eV": -0.9}, "N 2p": {"electrons_per_atom": 4.2, "centre_eV": -3.36, "lower_mark_eV": -4.4, "upper_mark_eV": -2.5}}, "states_at_the_fermi_level_per_eV_per_atom": 0.14, "mean_states_per_eV_per_atom_in_ranges_from_the_fermi_level": {"−1.5 to 0 eV": 0.13, "−0.3 to 0 eV": 0.14, "0 to 0.3 eV": 0.15, "0 to 1.5 eV": 0.31}, "shares_at_the_fermi_level_percent": {"Y 4d": 71, "Si 3p": 22, "N 2p": 3, "the rest": 4}, "states_at_the_fermi_level_per_eV_per_atom_of_its_element": {"Y 4d": 0.2, "Si 3p": 0.24, "N 2p": 0.012}}, "structure": {"cell": {"a": 3.486, "c": 25.508}, "sites": [["Y", "4e", 0, 0, 0.1624], ["Y", "4f", "1/3", "2/3", 0.054], ["Si", "2c", "1/3", "2/3", 0.25], ["N", "2a", 0, 0, 0], ["N", "4f", "1/3", "2/3", 0.6125]], "relaxed_in": "r²SCAN", "starting_structure": "a calculated one from the Open Quantum Materials Database"}, "ground_state": {"method": "r²SCAN", "program": "our DFT code", "energy_above_hull_meV_per_atom": 115, "magnetic_order": "none"}, "notes_on_the_results": {"notes": ["Within 1.5 eV of the Fermi level the density of states, per eV and atom and averaged over about 0.1 eV, is highest (0.52) at the upper end of that range. Within 1.5 eV of the Fermi level it is lowest (0.087) at −1.15 eV."]}, "run_times": {"this_property": ["Our DFT code, r²SCAN single point with density of states (16 atoms, 432 k-points, 1,452-point k-mesh for the density of states): 16 s on 16 vCPUs (AMD EPYC)."]}}